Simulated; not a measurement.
{"material": "amorphous B₆₀H₄₀ at 1.435 g/cm³", "nominal_atomic_percent": {"B": 60.0, "H": 40.0}, "how_its_cells_were_made": "Learned potentials (NEPs) cooled 6 melts of about 140 atoms (starting temperature 1800 to 2400 K) at 4 to 77 K/ps, at the stated density. Of several coolings of each, the amorphous one of lowest energy was annealed by the learned potential PET-MAD. The amorphous ones were 6 from NEP89. VASP, in r²SCAN+rVV10 without spin, then relaxed each glass's atoms at 0 K. Springs hindered gas molecules from forming while it was hot. The density is an input. So fast a quench leaves far more dangling bonds than a real film has, and the composition may really crystallise or unmix.", "cell": "Number 5 of 5. One cell's values scatter about the glass's.", "atoms_in_the_cell": {"B": 84, "H": 56}, "structure": {"method": "A learned potential's quench, last relaxed in r²SCAN+rVV10 by our DFT code.", "cubic_cell_side_angstrom": 10.373, "positions_angstrom": {"B": [[7.15, 7.96, 1.69], [5.91, 6.65, 7.02], [0.73, 5.99, 1.71], [1.15, 2.17, 10.07], [6.28, 2.59, 0.09], [2.83, 2.35, 0.16], [8.18, 3.03, 7.11], [8.45, 5.38, 9.64], [4.78, 9.02, 8.09], [0.01, 5.41, 3.13], [8.12, 2.31, 10.07], [6.14, 4.32, 0.58], [9.15, 3.96, 0.37], [0.11, 1.05, 0.79], [5.39, 3.65, 9.49], [4.56, 4.87, 0.17], [3.68, 3.58, 9.71], [8.9, 1.7, 1.06], [5.31, 7.39, 8.47], [7.77, 5.08, 0.88], [5.63, 1.74, 2.97], [0.21, 4.35, 1.56], [2.01, 8.0, 7.35], [3.14, 4.02, 0.96], [9.58, 3.34, 5.94], [8.57, 7.32, 4.75], [0.02, 0.58, 5.29], [8.47, 6.73, 0.39], [8.08, 8.91, 4.17], [1.26, 6.6, 0.25], [9.46, 1.87, 4.65], [0.75, 2.93, 6.95], [8.08, 2.2, 5.66], [6.33, 7.02, 2.93], [0.57, 3.88, 10.24], [0.43, 0.67, 9.49], [9.64, 0.78, 8.2], [10.04, 6.46, 9.46], [0.24, 2.17, 8.42], [6.86, 7.69, 4.49], [4.27, 0.87, 2.35], [4.6, 2.03, 9.79], [9.1, 0.61, 10.06], [2.96, 2.08, 2.02], [0.06, 2.72, 1.0], [3.73, 1.04, 0.74], [0.6, 2.24, 5.44], [9.09, 6.43, 3.32], [8.28, 9.07, 2.47], [3.53, 7.69, 8.37], [9.91, 4.72, 9.05], [1.7, 4.95, 0.71], [5.21, 3.44, 3.25], [4.82, 4.2, 1.75], [7.49, 6.13, 3.97], [8.14, 1.13, 7.18], [3.2, 5.64, 6.2], [9.63, 10.28, 6.78], [5.11, 9.35, 6.41], [3.53, 3.69, 2.76], [5.82, 7.81, 5.75], [6.69, 8.77, 3.15], [7.73, 6.25, 2.18], [8.82, 2.27, 8.51], [4.58, 6.64, 5.88], [8.71, 0.56, 5.46], [2.37, 8.32, 5.68], [4.02, 2.19, 3.49], [8.9, 7.53, 1.93], [1.78, 6.71, 6.13], [3.1, 6.85, 4.95], [0.75, 1.1, 6.92], [5.53, 1.29, 1.14], [9.72, 3.56, 7.84], [6.17, 2.92, 1.82], [10.13, 7.3, 0.72], [4.28, 6.14, 7.64], [7.59, 3.3, 1.04], [9.48, 8.18, 3.47], [6.24, 8.35, 7.36], [4.13, 8.31, 5.28], [2.55, 6.38, 7.66], [1.09, 5.35, 9.45], [3.5, 8.84, 6.91]], "H": [[7.28, 3.78, 7.23], [3.03, 6.65, 3.79], [5.33, 0.03, 5.91], [3.58, 1.91, 4.55], [7.24, 5.12, 4.52], [0.04, 8.44, 0.53], [4.48, 5.1, 8.12], [7.8, 7.31, 9.96], [0.7, 6.3, 5.87], [3.2, 7.91, 9.48], [9.96, 7.22, 8.55], [5.21, 6.64, 2.77], [0.58, 0.35, 1.63], [9.03, 7.1, 5.82], [1.2, 10.16, 9.3], [4.69, 1.39, 8.8], [7.62, 5.23, 8.82], [7.33, 8.7, 7.65], [8.4, 1.51, 2.1], [5.71, 7.11, 9.54], [9.62, 9.1, 6.88], [8.58, 10.09, 1.99], [3.04, 3.9, 8.77], [1.47, 2.58, 4.7], [6.54, 8.29, 0.73], [8.39, 10.03, 10.12], [0.24, 8.52, 3.54], [5.74, 4.07, 4.1], [7.14, 0.62, 7.57], [1.87, 1.83, 2.41], [7.91, 10.06, 4.87], [2.81, 4.41, 3.36], [1.83, 9.09, 4.98], [1.79, 0.57, 7.19], [6.28, 0.39, 0.9], [3.23, 4.47, 6.01], [0.6, 10.24, 4.57], [1.14, 6.22, 2.89], [1.94, 5.45, 8.41], [0.47, 3.22, 2.19], [4.31, 6.01, 0.01], [0.5, 4.62, 3.88], [4.22, 8.85, 4.23], [6.71, 5.78, 7.0], [4.08, 10.14, 2.73], [5.83, 3.88, 8.42], [9.52, 4.4, 5.43], [5.83, 9.56, 3.12], [6.45, 1.21, 3.63], [1.16, 8.52, 7.97], [3.29, 10.37, 0.37], [2.08, 7.44, 0.16], [7.08, 2.52, 5.1], [1.71, 3.63, 7.04], [9.39, 2.1, 3.5], [4.73, 9.81, 8.96]]}}, "density": {"method": "It's an input.", "g_per_cm3": 1.43}, "pressure": {"method": "The static pressure at that density, in r²SCAN+rVV10 by our DFT code.", "known_error": "It was within 1.5 GPa of VASP's in 19 films. It depends on the quench, and isn't a prediction of a deposited film's stress.", "gpa": 2.3}, "thermal_conductivity": {"method": "Calculated by the harmonic theory of Allen and Feldman, in r²SCAN+rVV10 without spin, by our plane-wave PAW DFT code. That relaxed the cell's atoms again at its volume, to 0.003 eV/Å, and found its force constants by perturbation theory, at 500 eV and the k-point (¼, ¼, ¼). They were interpolated to 4×4×4 wavevectors, with the long-ranged forces of the Born charges. A mode's diffusivity sums its couplings to the others by the heat flux, and we gave that sum's delta function a Gaussian's standard deviation of 1.9 meV, which is four spacings of the lower half of the modes. The modes have Bose–Einstein statistics, and the structure is frozen at every temperature. Anharmonicity, the long free paths of sound waves, any electrons' heat and a film's interfaces are left out.", "known_error": "It failed its check, and can read far too low. For 17 films of silicon nitride, silicon and carbon at room temperature, it gave a median 0.7 of the measured value, and 0.4 to 1.0 for eight in ten. It told them apart no better than one constant does. Hydrogenated silicon came out at a third of the measured value, and a bulk diamond-like carbon at under a tenth. Three carbon films read 0.8 to 1.5 at room temperature, and 0.4 to 0.9 at 100 K.", "cautions": ["Some of these results are doubtful; see the notes after them."], "at_300_k_w_per_m_k": 0.413, "along_x_y_and_z_at_300_k_w_per_m_k": [0.542, 0.334, 0.362], "by_temperature_w_per_m_k": {"100 K": 0.198, "150 K": 0.255, "200 K": 0.31, "250 K": 0.364, "300 K": 0.413, "400 K": 0.488, "500 K": 0.539, "600 K": 0.573}, "notes_on_the_results": {"cautions": ["In this cell, halving or doubling the Gaussian changes the value at 100 K by 18%."]}}, "dielectric_response": {"method": "Perturbation theory in r²SCAN+rVV10 by our DFT code, on a shifted 2×2×2 mesh, with the ions' part from the harmonic modes at Γ. One soft mode can dominate that part in a cell.", "known_error": "These weren't checked against measurements, and defect levels in a quenched cell's gap can inflate them. In 16 cells the electronic constant was a median 7% above that of a method in VASP, and the static one 11%.", "electronic_dielectric_constant": 4.8, "static_dielectric_constant": 5.78, "mean_born_charges_e": {"B": 0.13, "H": -0.19}}, "notes_on_the_results": {"remarks": ["At this density 1 of the 6 melts ended with a large hole, or with no network that runs through the cell in all three directions, and is left out."]}, "run_times": ["r²SCAN+rVV10 relaxation, perturbation theory with a field and Allen–Feldman sums in our DFT code (140 atoms): 680 s on 16 vCPUs (AMD EPYC)."]}